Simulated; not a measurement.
{"formula": "C8H11Cl2N3O4", "space_group": "P-1", "property": "refractive index and optical absorption", "method": {"name": "r²SCAN+rVV10 by independent particles, moved to HSE06's gap, without excitons, local fields, phonons or spin–orbit coupling", "program": "dft", "known_error": "In our tests on three crystals of molecules or rare-gas atoms the refractive index was 6 to 9% too high, partly because their relaxed cells are denser than the measured ones."}, "notes": ["Local fields, which are strong in a molecule or a molecular ion, would lower the index most along its bonds, and can halve the birefringence, though they hardly changed a carbonate's.", "The onsets rest on HSE06's gap, which is too narrow in such crystals, and leave out excitons, which lower a real edge and so take back much of that error, or reverse it. In our two tests, that gap lay 0.3 and 0.4 eV above the measured edge of absorption.", "Coordinates of k are in the reciprocal axes of the conventional cell.", "The remaining notes are on the crystal's structure and ground state.", "In a crystal of molecules, the gap in r²SCAN+rVV10 was typically 35 to 45% narrower than by G₀W₀ in our tests."], "structure": {"cell": {"a": 6.636, "b": 8.526, "c": 10.945, "alpha": 67.42, "beta": 87.95, "gamma": 87.43}, "sites": [["C", "2i", 0.0148, -0.0063, 0.1818], ["C", "2i", 0.1229, 0.7444, 0.9636], ["C", "2i", 0.1225, 0.7253, 0.334], ["C", "2i", 0.1931, 0.1738, 0.9954], ["C", "2i", 0.1898, 0.0203, 0.1071], ["C", "2i", 0.2848, 0.1922, 0.4092], ["C", "2i", 0.3657, 0.3576, 0.8056], ["C", "2i", 0.4172, 0.1964, 0.2892], ["H", "2i", 0.0598, 0.6318, 0.424], ["H", "2i", 0.145, 0.6711, 0.2588], ["H", "2i", 0.2691, 0.9075, 0.7906], ["H", "2i", 0.2629, 0.7708, 0.3556], ["H", "2i", 0.2598, 0.3548, 0.7328], ["H", "2i", 0.2679, 0.5229, 0.0732], ["H", "2i", 0.3303, 0.4659, 0.8327], ["H", "2i", 0.3189, 0.9334, 0.1304], ["H", "2i", 0.2938, 0.0698, 0.4915], ["H", "2i", 0.4068, 0.6596, 0.9353], ["H", "2i", 0.5192, 0.3629, 0.7673], ["O", "2i", 0.0272, 0.1386, 0.7091], ["O", "2i", 0.3598, 0.2012, 0.9208], ["O", "2i", 0.3866, 0.3138, 0.1798], ["O", "2i", 0.4505, 0.921, 0.6836], ["N", "2i", 0.0433, 0.2886, 0.9596], ["N", "2i", 0.1405, 0.8901, 0.8543], ["N", "2i", 0.2784, 0.6351, 0.9941], ["Cl", "2i", 0.0272, 0.2447, 0.3671], ["Cl", "2i", 0.3866, 0.341, 0.4691]], "relaxed_in": "r²SCAN+rVV10", "starting_structure": "a measured one from the Crystallography Open Database"}, "values": {"refractive_index_at_long_wavelengths": 1.68, "electronic_permittivity": 2.81, "refractive_index_at_589_nm": 1.7, "refractive_index_at_589_nm_by_polarisation": {"at 37° from c": 1.55, "at 53° from c": 1.75, "at 33° from a": 1.8}, "birefringence_at_long_wavelengths": 0.226, "birefringence_at_589_nm": 0.246, "abbe_number": 34, "onset_of_direct_absorption_at_1_per_μm_eV": 4.87, "onset_above_band_gap_eV": 0.08, "onset_of_direct_absorption_at_10_per_μm_eV": 5.08, "direct_absorption_at_589_nm_per_μm": 0, "efficiency_of_an_ideal_solar_cell_0.5_μm_thick_by_direct_absorption_percent": 0.0}, "ground_state": {"method": "r²SCAN+rVV10", "program": "dft", "energy_above_hull_meV_per_atom": 266, "magnetic_order": "none"}, "notes_on_the_results": {"notes": ["Every transition is moved up by 0.94 eV, which makes the least direct gap 4.83 eV, as in HSE06. The band gap in HSE06 is 4.79 eV, and without phonons nothing is absorbed between the two.", "The transition across r²SCAN+rVV10's least direct gap, at the zone-boundary point k = (0.5, 0, 0.5), is forbidden or nearly so: its Kane energy 2|p|²/m is under 0.01 eV. The first transition at that point whose mean Kane energy is 1 eV or more lies 0.25 eV higher.", "Some polarisation reaches 1 per μm at 4.85 eV, and at 5.36 eV all of them do, a spread of 0.51 eV. The first polarisation lies at 43° from c and the last at 33° from c, 76° apart.", "Up to 12 eV, the mean ε₂, smoothed by 0.1 eV, has peaks of 1.2 at 5.2 eV, 2.8 at 6.2 eV and 1.7 at 9.5 eV.", "The remaining notes are on the crystal's structure and ground state.", "Its volume ends 7% smaller than in the measured structure from which it began. The calculation leaves out thermal and zero-point expansion."]}, "run_times": {"this_property": ["HSE06 single point with band energies (56 atoms, 12 k-points, bands at 6 k-points): 47 s on 16 vCPUs (Intel Xeon).", "r²SCAN+rVV10 single point with independent-particle optics (56 atoms, 45 k-points, 233 bands, k·p interpolation between the k-points): 81 s on 16 vCPUs (Intel Xeon).", "r²SCAN+rVV10 single point with independent-particle optics (56 atoms, 45 k-points, 1 k-point for the optics, 86 empty bands): 22 s on 16 vCPUs (AMD EPYC).", "Together these used 40 vCPU-minutes."]}}